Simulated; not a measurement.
{"material": "amorphous Si₅₈Ba₂₁La₂₁ oxynitride with 38% N", "family": "silicate glasses and oxynitrides", "design": {"base": "Si", "second": "Ba", "second_percent": 21, "third": "La", "third_percent": 21, "fourth": null, "fourth_percent": 0, "nitrogen": 38}, "nominal_atomic_percent": {"Ba": 8.69, "La": 8.69, "N": 22.27, "O": 36.34, "Si": 24.01}, "method": "One cell of this glass, which learned potentials quenched from the melt and DFT then relaxed. One cell's values scatter about the glass's. Springs kept the hot anions from pairing. So fast a quench leaves more disorder than a real glass has, and the composition may really crystallise or unmix. VASP then calculated the cells in r²SCAN+rVV10 at one k-point, without spin. A cell counts as relaxed if no force is over 0.15 eV/Å. A learned potential proposes how the ions follow a strain or a field, and directions in which it slides are pinned. That can leave one cell's modulus a fifth too high. The moduli are Voigt's averages, an upper bound. Neighbours are counted within 1.32 times the cation's usual distance to its three nearest anions, and their means are over the cations. The mean bond length averages each kind of bond's median. The formation energy is from the elements' crystals and molecules, whose runs had their own cutoff and k-meshes, with no correction. The electrons' responses are plain r²SCAN's. The spectrum is of independent electrons on a finer mesh, with the empty bands raised by HSE06's shift. Tauc's line is fitted where α is 30,000 to 200,000 per cm, and no gap is given where it ends well below the cells' lowest transitions. The index is at 633 nm, from ε∞ in a finite field, with that spectrum's dispersion.", "check_against_measurements": {"summary": "Against measurements on dense films and bulk glasses of oxides and oxynitrides, this method's mean error, and its root-mean-square error in a change, were: density 1% low and 5% (45 cases); Young's modulus 18% low and 21% (29 cases); index 1% high and 3% (34 cases); dielectric constant κ 3% low and 37% (76 cases); Tauc gap 13% low and 23% (31 cases, and 1 with no value). Over amorphous materials of all sorts, they were 1% high and 2% for 50 bond lengths, and 1% high and 13% for 53 coordination numbers. No formation energy or thermal conductivity was compared.", "properties": {"density": {"bar": "met", "least_change_taken_as_resolved": "12%"}, "Young's modulus": {"bar": "missed, with an error in a change of 21% (23% among films), against a bar of 11% and 64% for predicting no change", "least_change_taken_as_resolved": "26%"}, "refractive index": {"bar": "missed, with an error in a change of 4.1% among films, against a bar of 3.5% and 19% for predicting no change", "least_change_taken_as_resolved": "7%"}, "dielectric constant κ": {"bar": "missed, with an error in a change of 37% (45% among films), against a bar of 15% and 90% for predicting no change", "least_change_taken_as_resolved": "57%"}, "Tauc gap": {"bar": "missed, with an error in a change of 23%, against a bar of 9% and 39% for predicting no change", "least_change_taken_as_resolved": "26%"}, "mean bond length": {"bar": "missed, with an error in a change of 2.7% among films, against a bar of 2% and 22% for predicting no change", "least_change_taken_as_resolved": "4%"}, "mean coordination number": {"bar": "missed, with an error in a change of 13% (15% among films), against a bar of 10% and 69% for predicting no change", "least_change_taken_as_resolved": "17%"}}}, "atoms_in_the_cell": {"Ba": 9, "La": 9, "N": 23, "O": 38, "Si": 25}, "density_g_per_cm3": 4.432, "mean_coordination": 5.395, "mean_bond_length_angstrom": 2.278, "formation_energy_ev_per_atom": -2.495, "static_dielectric_constant": 13.771, "refractive_index": 1.917, "tauc_gap_ev": 4.051, "electronic_dielectric_constant": 3.564, "hse06_gap_between_levels_at_gamma_ev": 3.549, "failures": ["It gave no elastic constants. They came out unstable, which this method's noise can cause."], "structure_from_the_learned_potential": {"cubic_cell_side_angstrom": 11.572, "positions_angstrom": {"Ba": [[11.037, 3.475, 3.837], [6.271, 7.217, 11.158], [9.538, 7.529, 9.326], [7.301, 0.145, 10.906], [6.054, 1.126, 7.024], [8.932, 9.619, 5.753], [3.271, 11.249, 9.563], [2.513, 6.038, 3.352], [1.683, 8.628, 0.531]], "La": [[10.586, 2.78, 10.207], [8.508, 5.052, 6.777], [5.38, 7.661, 5.93], [8.079, 6.295, 3.088], [2.733, 9.855, 4.33], [5.232, 4.125, 5.287], [1.75, 0.985, 1.847], [5.552, 3.966, 1.319], [0.934, 9.145, 7.161]], "N": [[11.166, 0.588, 3.147], [4.211, 7.983, 3.973], [6.134, 2.518, 3.125], [10.454, 9.135, 11.407], [4.566, 0.454, 4.479], [3.788, 2.148, 8.761], [1.172, 7.149, 5.721], [2.724, 7.119, 10.052], [6.139, 11.136, 2.35], [10.543, 3.942, 0.952], [3.506, 2.478, 6.004], [0.312, 6.532, 1.498], [1.898, 0.658, 4.294], [1.363, 5.702, 8.056], [1.109, 3.039, 7.567], [5.613, 6.198, 2.208], [5.607, 4.047, 10.181], [9.963, 7.252, 6.629], [8.915, 2.028, 2.485], [6.938, 8.538, 3.385], [10.67, 6.343, 3.973], [2.71, 4.309, 10.107], [6.327, 3.981, 7.301]], "O": [[8.329, 3.577, 4.666], [4.987, 8.812, 1.44], [4.794, 8.694, 9.119], [7.966, 9.541, 1.05], [8.604, 2.535, 11.349], [3.244, 10.718, 1.985], [7.356, 9.106, 9.671], [10.448, 10.071, 8.03], [7.865, 4.342, 1.648], [8.714, 10.799, 3.169], [0.772, 11.054, 0.081], [5.045, 6.171, 8.611], [1.659, 4.267, 1.101], [3.219, 7.493, 7.431], [6.885, 6.051, 5.233], [2.833, 9.888, 6.557], [1.779, 0.748, 7.467], [9.83, 0.05, 0.94], [11.29, 1.423, 5.711], [0.116, 10.398, 5.317], [11.277, 4.87, 6.053], [9.857, 8.261, 2.4], [10.765, 1.212, 8.198], [0.938, 8.44, 3.075], [10.447, 4.34, 8.425], [3.389, 5.522, 5.848], [8.648, 7.1, 0.424], [6.575, 9.26, 7.098], [3.195, 2.688, 3.266], [0.43, 5.414, 10.626], [7.354, 0.957, 4.531], [10.102, 0.028, 10.173], [1.109, 2.207, 11.183], [8.344, 0.211, 8.161], [3.695, 2.654, 0.004], [7.568, 5.704, 8.951], [5.688, 11.071, 8.858], [4.852, 11.008, 11.516]], "Si": [[6.167, 4.844, 8.754], [10.764, 10.77, 11.455], [2.734, 2.254, 7.453], [7.406, 9.951, 2.559], [9.827, 11.441, 8.56], [5.394, 7.821, 2.791], [6.205, 9.563, 8.651], [11.266, 7.416, 2.79], [8.99, 3.263, 1.176], [3.293, 1.605, 4.545], [4.766, 10.475, 1.435], [11.105, 6.58, 5.599], [0.179, 5.105, 0.719], [9.651, 0.44, 2.497], [5.892, 0.819, 3.579], [2.274, 6.343, 6.695], [0.315, 0.279, 4.624], [9.289, 8.507, 0.86], [3.923, 7.326, 8.911], [0.245, 4.495, 7.566], [2.192, 3.367, 11.406], [7.748, 2.398, 3.718], [1.841, 5.706, 9.73], [4.125, 3.302, 9.926], [0.387, 1.558, 7.183]]}}, "structure_relaxed_by_dft": {"cubic_cell_side_angstrom": 11.556, "positions_angstrom": {"Ba": [[11.077, 3.504, 3.761], [6.296, 7.168, 11.128], [9.576, 7.405, 9.335], [7.293, 0.128, 10.893], [6.038, 1.104, 7.047], [8.955, 9.539, 5.659], [3.248, 11.087, 9.462], [2.524, 6.02, 3.344], [1.779, 8.614, 0.603]], "La": [[10.571, 2.76, 10.168], [8.465, 5.044, 6.738], [5.357, 7.671, 5.926], [8.089, 6.279, 3.059], [2.709, 9.859, 4.385], [5.196, 4.078, 5.303], [1.804, 0.965, 1.808], [5.488, 3.975, 1.34], [0.863, 9.098, 7.16]], "N": [[11.178, 0.601, 3.092], [4.198, 8.003, 3.963], [6.16, 2.527, 3.103], [10.455, 9.122, 11.369], [4.586, 0.529, 4.516], [3.726, 2.081, 8.805], [1.178, 7.12, 5.693], [2.737, 7.115, 10.046], [6.125, 11.126, 2.364], [10.494, 3.987, 0.926], [3.435, 2.481, 6.05], [0.313, 6.569, 1.487], [1.917, 0.678, 4.251], [1.356, 5.696, 8.046], [1.046, 3.03, 7.631], [5.586, 6.208, 2.206], [5.594, 3.97, 10.185], [9.977, 7.233, 6.631], [8.923, 2.047, 2.453], [6.939, 8.53, 3.36], [10.649, 6.333, 3.956], [2.7, 4.297, 10.118], [6.332, 3.921, 7.295]], "O": [[8.365, 3.636, 4.607], [4.993, 8.81, 1.417], [4.881, 8.584, 9.055], [7.961, 9.534, 1.029], [8.594, 2.525, 11.299], [3.255, 10.679, 2.046], [7.407, 9.052, 9.66], [10.361, 10.066, 7.96], [7.822, 4.341, 1.612], [8.713, 10.816, 3.138], [0.835, 11.009, 0.12], [4.981, 6.044, 8.583], [1.623, 4.294, 1.125], [3.216, 7.468, 7.422], [6.863, 6.061, 5.242], [2.8, 9.881, 6.645], [1.696, 0.733, 7.474], [9.836, 0.064, 0.89], [11.3, 1.5, 5.638], [0.118, 10.432, 5.309], [11.255, 4.847, 6.04], [9.847, 8.281, 2.408], [10.603, 1.243, 8.06], [0.942, 8.451, 3.106], [10.39, 4.385, 8.428], [3.399, 5.515, 5.835], [8.654, 7.08, 0.452], [6.646, 9.238, 7.061], [3.236, 2.77, 3.313], [0.427, 5.436, 10.604], [7.374, 1.001, 4.543], [10.27, 0.051, 10.111], [1.065, 2.226, 11.211], [8.256, 0.217, 8.329], [3.647, 2.645, 0.062], [7.521, 5.68, 8.953], [5.672, 10.986, 8.848], [4.785, 11.04, 11.512]], "Si": [[6.147, 4.771, 8.758], [10.804, 10.751, 11.431], [2.672, 2.23, 7.502], [7.407, 9.951, 2.541], [9.78, 11.431, 8.55], [5.393, 7.835, 2.782], [6.267, 9.508, 8.624], [11.252, 7.43, 2.796], [8.963, 3.274, 1.142], [3.282, 1.645, 4.562], [4.764, 10.473, 1.442], [11.098, 6.554, 5.579], [0.146, 5.145, 0.707], [9.658, 0.46, 2.452], [5.905, 0.847, 3.588], [2.27, 6.326, 6.682], [0.323, 0.319, 4.582], [9.293, 8.507, 0.852], [3.935, 7.264, 8.886], [0.214, 4.504, 7.575], [2.157, 3.385, 11.42], [7.77, 2.426, 3.695], [1.848, 5.702, 9.72], [4.095, 3.251, 9.944], [0.328, 1.574, 7.154]]}}, "run_times": ["melt and quench on the learned potential PET-MAD-S 1.6 (with VASP's single points, to correct its pressure), 6 runs (99 to 104 atoms): 7,691 to 8,423 s each on 4 vCPUs (AMD EPYC).", "r²SCAN+rVV10 relaxation in VASP, 6 runs (99 to 104 atoms): 470 to 3,999 s each on 16 vCPUs (AMD EPYC).", "r²SCAN response to a field in VASP, 4 runs (101 to 104 atoms): 1,379 to 2,507 s each on 16 vCPUs (AMD EPYC).", "r²SCAN+rVV10 force constants in VASP, 4 runs (101 to 104 atoms): 521 to 1,405 s each on 16 vCPUs (AMD EPYC).", "r²SCAN+rVV10 elastic constants in VASP, 5 runs (99 to 104 atoms): 786 to 1,937 s each on 16 vCPUs (AMD EPYC).", "HSE06 levels in VASP, 4 runs (101 to 104 atoms): 221 to 323 s each on 16 vCPUs (AMD EPYC).", "r²SCAN optical spectrum in VASP, 4 runs (101 to 104 atoms): 887 to 1,537 s each on 16 vCPUs (AMD EPYC, Intel Xeon).", "r²SCAN+rVV10 elastic constants in VASP, with no result: 818 s on 16 vCPUs (Intel Xeon)."]}